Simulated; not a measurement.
{"formula": "MgNi2RhN", "space_group": "P4/mmm", "property": "optical response and colour of a metal", "method": {"name": "r²SCAN", "program": "dft", "known_error": "In our tests on 21 metals, its reflectance near 633 nm missed the measured one by 4 percentage points in the median, but by 19 to 28 in copper, TiN and AuAl₂, and in an earlier test by 38 in VN."}, "notes": ["The spectrum is that of independent particles, without local fields or spin–orbit coupling. The free electrons' damping isn't calculated, but taken as 0.1 eV. The transitions between bands are smeared by 0.1 eV, and their lifetimes, which would smooth peaks and dips, are left out.", "A reflectance is a flat surface's at normal incidence, and the colour is that of its mirror reflection in daylight. They and ε are means over polarisations. The film is free-standing and has that mean ε, and the sunlight is AM1.5G. The sphere is far smaller than the wavelength, and a value for a range is a mean over photon energy.", "The lowest plasmon is taken as the first energy at which ε₁ rises through zero with an ε₂ under 2, or under 5 if that zero is sharp. The strongest peak of energy loss can lie far higher. Over 8 eV ε₁ often grazes zero, so the plasmon can be many eV wide, and another zero could have counted. Its energy hasn't been tested against measurement."], "values": {"unscreened_plasma_energy_of_free_electrons_eV": 4.2, "least_unscreened_plasma_energy_over_polarisations_eV": 3.95, "polarisation_of_plasmon_and_onset": "along c", "lowest_plasmon_eV": 13.13, "interband_onset_eV": null, "reflectance_percent": {"450 nm": 38, "550 nm": 44, "633 nm": 48, "650 nm": 49}, "permittivity_at_633_nm": {"ε1": -1.1, "ε2": 13}, "interband_ε2": {"0.5 eV": 29, "0.75 eV": 40, "1 eV": 23, "1.25 eV": 20, "1.5 eV": 15, "2 eV": 12, "3 eV": 9.8, "5 eV": 6.4}, "plasmonic_quality_−ε1/ε2_at_633_nm": 0.08, "colour_CIELAB": {"L*": 72, "a*": 2, "b*": 7, "C*": 8}, "sunlight_absorbed_by_an_opaque_piece_percent": 46, "daylight_through_a_10_nm_film_percent": 38, "width_of_hyperbolic_range_eV": 0.0, "absorption_of_a_small_sphere_in_water_um2_per_um3": {"400 to 700 nm": 21, "700 to 1350 nm": 8.1}, "mean_interband_ε2_from_800_to_2500_nm": 27}, "structure": {"cell": {"a": 3.765, "c": 4.086}, "sites": [["Mg", "1a", 0, 0, 0], ["Ni", "2e", 0, 0.5, 0.5], ["Rh", "1c", 0.5, 0.5, 0], ["N", "1d", 0.5, 0.5, 0.5]], "relaxed_in": "r²SCAN", "starting_structure": "a calculated one from the Alexandria database"}, "ground_state": {"method": "r²SCAN", "program": "dft", "energy_above_hull_meV_per_atom": 114, "magnetic_order": "none"}, "notes_on_the_results": {"notes": ["The free electrons' plasma energy is 4.20 eV (4.0 across c and 4.6 along c). The plasmon is given for light polarised along c, where the crystal conducts best. That polarisation's ε₁ first rises through zero at 0.86 eV, but with an ε₂ of 21 that is too damped to count as a plasmon. The lowest zero that is sharp, or has little loss, is the plasmon at 13.13 eV.", "For light polarised along c, the ε₂ of the transitions between bands is already over 1 at 0.3 eV, the lowest energy that is looked at, so no onset is given. A clear window, in which it stays under 1 just above the plasmon, is looked for only where the plasmon lies under 5 eV.", "Between 0.5 and 5 eV, a small sphere of it in water absorbs with its most prominent peak at 4.12 eV, where its cross-section for each volume is 52 μm² per μm³ and ε is −0.98 + 5.7i for the polarisation that absorbs most. The sphere's plasmon needs ε₁ near −3.5 and a small ε₂.", "From 3.49 eV to 4.24 eV, ε₁ is negative for one polarisation and positive for another, and that is the widest of several such stretches. But to count as hyperbolic it has to be larger in size than ε₂ in both, and no such range is 0.05 eV wide. Within that stretch it comes nearest at 3.88 eV, where ε is 1.3 + 7.7i across c and −2.7 + 7.5i along c."]}, "run_times": {"this_property": ["r²SCAN single point with independent-particle optics (5 atoms, 1,008 k-points, 252-point k-mesh for the optics, 70 bands, k·p interpolation between the k-points): 28 s on 4 vCPUs (Intel Xeon)."]}}